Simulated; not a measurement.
{"formula": "CaSn3Se4", "space_group": "Cmmm", "property": "Mössbauer parameters", "of": {"nucleus": "119Sn"}, "method": {"name": "r²SCAN+rVV10", "program": "dft", "known_error": "These runs use's own PAW data, which differ from the ground state's."}, "notes": ["The parameters are for atoms at rest. Velocities are for the γ ray of 23.87 keV. The splitting has the sign of eQVzz, for the excited level's tabulated quadrupole moment Q of −132 mb (Stone, IAEA, INDC(NDS)-0833, 2021). A site's number counts its element's sites in the structure's order.", "The isomer shift is against CaSnO₃ or SnO₂, from the density at the nucleus by a straight line that is fitted to the measured shifts of 27 sites. How well it ranks similar crystals hasn't been tested.", "Spin–orbit coupling is left out, which can move the gradients at and beside Sn. In our tests it moved some heavy elements' by next to nothing, and Bi's in Bi₂Se₃ by over half.", "Where the asymmetry is near 1, the signs and Vzz's axis say little.", "The remaining notes are on the crystal's structure and ground state.", "The ground state's two gaps alone don't show whether spin–orbit coupling has inverted the bands."], "caution": "The crystal's structure or ground state is in some doubt; see the notes after the results.", "structure": {"cell": {"a": 8.484, "b": 11.98, "c": 4.227}, "sites": [["Ca", "2a", 0, 0, 0], ["Sn", "2b", 0.5, 0, 0], ["Sn", "4f", 0.25, 0.25, 0.5], ["Se", "4h", 0.2448, 0, 0.5], ["Se", "4i", 0, 0.2474, 0]], "relaxed_in": "r²SCAN+rVV10", "starting_structure": "a calculated one from the Alexandria database"}, "values": {"sites": {"Sn1": {"isomer_shift_mm_per_s": 4.02, "quadrupole_splitting_mm_per_s": 0.02, "Vzz_1e21_V_per_m2": -0.26, "asymmetry": 0.96, "Vzz_axis": "along c"}, "Sn2": {"isomer_shift_mm_per_s": 3.71, "quadrupole_splitting_mm_per_s": -0.07, "Vzz_1e21_V_per_m2": 0.79, "asymmetry": 0.46, "Vzz_axis": "at 31° to its shortest bond (to Se)"}}, "mean_isomer_shift_mm_per_s": 3.81}, "ground_state": {"method": "r²SCAN+rVV10", "program": "dft", "energy_above_hull_meV_per_atom": 58, "magnetic_order": "none"}, "notes_on_the_results": {"notes": ["By Löwdin's projections in the DFT code, Sn1's valence shell holds 1.94 s and 1.60 p electrons, of which the p orbital along the axis of Vzz holds 0.53 electrons, and the two across it 0.53 each on average; Sn2's valence shell holds 1.88 s and 1.75 p electrons, of which the p orbital along the axis of Vzz holds 0.58 electrons, and the two across it 0.59 each on average. These counts move charge from anions to cations, so they compare only between sites with like neighbours, and to about 0.03 electron. In our tests an imbalance of under 0.2 electron followed the gradient poorly. In a few test crystals an s electron was worth about +3.6 mm/s of shift, and a p electron −0.4.", "The remaining notes are on the crystal's structure and ground state.", "The ground state's bands, in r²SCAN+rVV10, touch or overlap only slightly, and that functional can close a real gap."]}, "run_times": {"this_property": ["r²SCAN+rVV10 single point with electric field gradients (8 atoms, 1,920 k-points): 3.3 min on 4 vCPUs (Intel Xeon).", "r²SCAN+rVV10 single point with electric field gradients on a coarser k-mesh as a check (8 atoms, 864 k-points): 72 s on 4 vCPUs (Intel Xeon).", "r²SCAN+rVV10 single point (8 atoms, 225 k-points): 24 s on 4 vCPUs (AMD EPYC).", "Together these used 20 vCPU-minutes."]}}